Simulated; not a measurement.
{"formula": "HfPt6Zn", "space_group": "P4/mmm", "property": "electric field gradients and quadrupole couplings", "method": {"name": "r²SCAN", "program": "dft", "known_error": "These runs use's own PAW data, which differ from the ground state's."}, "notes": ["The gradients are for atoms at rest. Vzz is the tensor's principal value of largest size. A coupling is the size of eQVzz/h, for the isotope's tabulated quadrupole moment Q (Stone, IAEA, INDC(NDS)-0833, 2021). A site's number counts its element's sites in the structure's order.", "Spin–orbit coupling is left out, which can move the gradients at and beside Hf and Pt. In our tests it moved some heavy elements' by next to nothing, and Bi's in Bi₂Se₃ by over half."], "caution": "Some of these results are doubtful; see the notes after them.", "structure": {"cell": {"a": 3.971, "c": 7.824}, "sites": [["Hf", "1a", 0, 0, 0], ["Pt", "1c", 0.5, 0.5, 0], ["Pt", "1d", 0.5, 0.5, 0.5], ["Pt", "4i", 0, 0.5, 0.2542], ["Zn", "1b", 0, 0, 0.5]], "relaxed_in": "r²SCAN", "starting_structure": "a calculated one from the Alexandria database"}, "values": {"sites": {"Hf": {"Vzz_1e21_V_per_m2": -2.0, "asymmetry": 0.0, "isotope": "177Hf", "quadrupole_coupling_size_MHz": 163, "highest_NQR_line_MHz": 34.9}, "Pt1": {"Vzz_1e21_V_per_m2": -11.2, "asymmetry": 0.0, "Vzz_axis": "along c"}, "Pt2": {"Vzz_1e21_V_per_m2": -2.28, "asymmetry": 0.0, "Vzz_axis": "along c"}, "Pt3": {"Vzz_1e21_V_per_m2": -7.36, "asymmetry": 0.04, "Vzz_axis": "at right angles to c"}, "Zn": {"Vzz_1e21_V_per_m2": 0.6, "asymmetry": 0.0, "isotope": "67Zn", "quadrupole_coupling_size_MHz": 1.77, "highest_NQR_line_MHz": 0.532}}}, "ground_state": {"method": "r²SCAN", "program": "dft", "energy_above_hull_meV_per_atom": 0, "magnetic_order": "none"}, "notes_on_the_results": {"notes": ["By Löwdin's projections in the DFT code, Pt1's d orbitals hold 8.95 electrons, and dxy + dx²−y² − (dxz + dyz)/2 − dz² is +0.01, with z along the axis of Vzz; Pt2's d orbitals hold 9.06 electrons, and dxy + dx²−y² − (dxz + dyz)/2 − dz² is +0.13, with z along the axis of Vzz; Pt3's d orbitals hold 9.00 electrons, and dxy + dx²−y² − (dxz + dyz)/2 − dz² is +0.07, with z along the axis of Vzz. These counts move charge from anions to cations, so they compare only between sites with like neighbours, and to about 0.03 electron. A positive imbalance makes Vzz more positive, but uneven p orbitals, which aren't counted, often outweigh it.", "The gradient at Pt1, Pt2 and Pt3 is what is left of large parts that cancel.", "At Hf and Zn, a coarser mesh of k-points may change the gradient by up to a quarter, or by 0.04 × 10²¹ V/m² where it is small.", "We haven't compared a gradient at Pt1, Pt2 and Pt3 with measurement, so the known error doesn't cover it."]}, "run_times": {"this_property": ["r²SCAN single point with electric field gradients (8 atoms, 3,150 k-points): 86 s on 4 vCPUs (Intel Xeon).", "r²SCAN single point with electric field gradients on a coarser k-mesh as a check (8 atoms, 1,536 k-points): 52 s on 4 vCPUs (Intel Xeon).", "r²SCAN single point (8 atoms, 810 k-points): 26 s on 4 vCPUs (AMD EPYC).", "Together these used 11 vCPU-minutes."]}}